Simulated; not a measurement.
{"formula": "CrNi9Ga2", "space_group": "P4/mmm", "property": "relaxed structure and formation energy", "method": {"name": "r²SCAN", "program": "dft", "known_error": "On magnetic metals in our tests, it missed measured formation enthalpies by 0.08 eV per atom and volumes by 2% on average. Its competing phases and elements may have used any of our builds. Put on one zero, their energies agreed within 0.13 meV per atom in nine of ten, but about one magnetic run in fifty ended in another state."}, "notes": ["A learned potential took the relaxation's first steps, and DFT finished it. No distortion of lower symmetry was looked for, except any that an order of spins or orbitals brings, so the crystal may be unstable against one.", "The hull is built from a list of measured and predicted phases of these elements, in the same method. Most of those were relaxed by a learned potential and then loosely by DFT, which in a few left the potential's cell as it was.", "In our tests the cohesive energies of 22 transition metals missed by 0.4 eV per atom on average, and a compound carries its elements' errors in proportion.", "The states at the Fermi level are averaged over about 0.1 eV.", "A label such as Ni1 counts that element's sites, in the structure's order.", "Our list of phases has no other structure of this formula, so none was compared.", "r²SCAN puts the magnetic metals Cr, Fe and Co too low in energy beside many of their compounds, so one that has been made can seem unstable, most of all where that element is among its competing phases. In our tests, the formation energies of CoSb, Co₂P, Zr₂Co, HfCo₂, FeGe, FeSi and Cr₃Si lay about 0.1 to 0.2 eV per atom above measured ones, but those of Pt's alloys with Cr or Fe (CrPt₃, FePt, FePt₃ and Fe₃Pt) lay about as far below.", "r²SCAN can give a metal moments that are too large, or that the real one lacks, and can choose the wrong order."], "values": {"formation_energy_eV_per_atom": -0.183, "energy_above_hull_meV_per_atom": 4, "cohesive_energy_eV_per_atom": 4.44, "band_gap_eV": 0.0, "states_at_fermi_level_per_eV_per_atom": 0.83, "unenhanced_sommerfeld_coefficient_mJ_per_K2_per_mol_of_atoms": 1.96, "density_g_per_cm3": 9.07, "volume_Å3_per_atom": 10.98, "magnetic_order": "ferrimagnetic", "kind_of_order_is_decided_in_this_method": true, "net_moment_μB_per_formula_unit": 1.67, "dimensions_of_bonding": 3, "is_polar": false, "nearest_neighbours_Å": {"Cr–Ni": 2.47, "Ni–Ni": 2.47, "Ni–Ga": 2.49}, "neighbours": {"Cr": "12 Ni (8 at 2.47 and 4 at 2.50 Å) [cuboctahedron]", "Ni1": "8 Ni at 2.47 Å and 4 Cr at 2.50 Å [cuboctahedron]", "Ni2": "4 Ga at 2.49 Å and 8 Ni at 2.50 Å [cuboctahedron]", "Ni3": "8 Ni (4 at 2.50 and 4 at 2.51 Å) and 4 Ga at 2.50 Å [cuboctahedron]", "Ni4": "2 Cr at 2.47 Å, 8 Ni (2 at 2.47, 4 at 2.50 and 2 at 2.51 Å) and 2 Ga at 2.52 Å [cuboctahedron]", "Ga": "12 Ni (4 at 2.49, 4 at 2.50 and 4 at 2.52 Å) [cuboctahedron]"}, "shortest_distances_of_other_pairs_Å": {"Ga–Ga": 3.51, "Cr–Ga": 3.52, "Cr–Cr": 3.53}, "lowest_mixture_of_other_formulas": [{"formula": "CrNi12Ga3", "space_group": "P4/mmm", "share_of_atoms": 0.889, "formation_energy_eV_per_atom": -0.21, "structure_is_from": "Alexandria"}, {"formula": "Ni", "share_of_atoms": 0.083}, {"formula": "Cr", "share_of_atoms": 0.028}], "energy_above_that_mixture_meV_per_atom": 4}, "structure": {"cell": {"a": 3.534, "c": 10.55}, "sites": [["Cr", "1a", 0, 0, 0], ["Ni", "1c", 0.5, 0.5, 0], ["Ni", "2e", 0, 0.5, 0.5], ["Ni", "2h", 0.5, 0.5, 0.3326], ["Ni", "4i", 0, 0.5, 0.1642], ["Ga", "2g", 0, 0, 0.3339]], "relaxed_in": "r²SCAN", "before_relaxation": {"source": "a calculated one, made by putting other elements into a structure from the Materials Project or the Crystallography Open Database and relaxing it with the learned potential PET-OMat", "space_group": "P4/mmm", "cell": {"a": 3.558, "c": 10.643}, "sites": [["Cr", "1a", 0, 0, 0], ["Ni", "1c", 0.5, 0.5, 0], ["Ni", "2e", 0, 0.5, 0.5], ["Ni", "2h", 0.5, 0.5, 0.3312], ["Ni", "4i", 0, 0.5, 0.161], ["Ga", "2g", 0, 0, 0.3337]]}}, "notes_on_the_results": {"notes": ["The formation energy is relative to antiferromagnetic bcc Cr, ferromagnetic fcc Ni and α-Ga.", "The relaxed crystal is itself among the listed phases, one from Alexandria."]}, "run_times": {"relaxation_and_ground_state": ["The learned potential PET-OMat, first guess at the structure, which DFT may not use (12 atoms): 11 s on 4 vCPUs (AMD EPYC).", "r²SCAN single point, 7 runs (12 atoms): from 12 s (324 k-points, light settings) to 38 s (512 k-points, spin-polarised, light settings) on 4 vCPUs (AMD EPYC), summing to 2.9 min.", "r²SCAN single point, 11 runs (spin-polarised): from 17 s (12 atoms, 726 k-points) to 1.7 min (48 atoms, 128 k-points, light settings) on 16 vCPUs (AMD EPYC), summing to 6.9 min.", "r²SCAN relaxation (12 atoms, 288 k-points, spin-polarised, 5 steps): 15 s on 16 vCPUs (AMD EPYC).", "r²SCAN single point with band energies (24 atoms, 392 k-points, bands at 100 k-points, spin-polarised): 91 s on 16 vCPUs (AMD EPYC).", "Together these used 2.5 vCPU-hours."]}}